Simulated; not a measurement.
{"formula": "CaFeSiO5", "space_group": "C2/c", "property": "effective masses", "method": {"name": "r²SCAN+U without spin–orbit coupling or phonons, as the bare bands' conductivity masses, averaged over each edge's carriers at 300 K", "program": "The DFT code and BoltzTraP2 26.3.1"}, "notes": ["A carrier's mass is the harmonic mean over directions.", "The distance to the next band is the least at one k-point, among the states within 0.1 eV of the edge.", "The moments are held in their order, which a real crystal may have lost at 300 K. Another order, even of nearly the same energy, can halve or double a heavy mass.", "These masses can depend strongly on the U, and with the same U two codes differed by a quarter in one of our tests. Real carriers in such a crystal may hop as small polarons, which are left out.", "The remaining notes are on the crystal's structure and ground state.", "In our tests on oxides, the gap in r²SCAN with a U missed measured ones by 0.5 eV on average, and was about as often too wide as too narrow.", "r²SCAN+U can choose the wrong magnetic order, or give one to a crystal that really has none."], "caution": "Some of these results are doubtful; see the notes after them.", "values": {"electron_mass_mₑ": 1.7, "electron_masses_by_direction_mₑ": {"at 3° from [10−1]": 1.1, "along [101]": 1.3, "along b": 18}, "electron_density_of_states_mass_mₑ": 2.2, "effective_density_of_conduction_states_at_300_K_per_cm3": 8.1e+19, "distance_to_the_next_conduction_band_of_its_spin_eV": 1.55, "hole_mass_mₑ": 5.3, "hole_masses_by_direction_mₑ": {"at 7° from [101]": 3.5, "at 10° from [10−1]": 6.1, "along b": 8.7}, "hole_density_of_states_mass_mₑ": 6.2, "effective_density_of_valence_states_at_300_K_per_cm3": 3.9e+20, "distance_to_the_next_valence_band_of_its_spin_eV": 0.01}, "structure": {"cell": {"a": 6.459, "b": 8.826, "c": 6.814, "beta": 113.87}, "sites": [["Ca", "4e", 0, 0.3295, 0.25], ["Fe", "4a", 0, 0, 0], ["Si", "4e", 0, 0.6791, 0.25], ["O", "4e", 0, 0.0684, 0.25], ["O", "8f", 0.1029, 0.2177, 0.6134], ["O", "8f", 0.1872, 0.4392, 0.9142]], "relaxed_in": "r²SCAN+U (U = 2.5 eV on Fe)", "starting_structure": "a calculated one from the Alexandria database"}, "ground_state": {"method": "r²SCAN+U", "program": "dft", "energy_above_hull_meV_per_atom": 82, "magnetic_order": "antiferromagnetic"}, "notes_on_the_results": {"notes": ["The gap of these bands, 0.11 eV, is well under HSE06's, 0.99, but HSE06 can overstate the gaps of such compounds, so either may be the nearer.", "The real crystal may be a metal, without these band edges.", "The magnetic cell is twice as large as the crystal's primitive cell. That folds the bands, so the next band can be the same one, brought from another wavevector."], "on_the_method": {"known_error": "We have no test on magnets or on bands as narrow as its holes', whose masses depend strongly on the functional and the U, and whose real carriers often hop as small polarons."}}, "run_times": {"this_property": ["r²SCAN+U single point with band energies, 5 runs (32 atoms, 288 k-points, spin-polarised): from 65 s (bands at 52 k-points) to 2.1 min (bands at 282 k-points) on 16 vCPUs (AMD EPYC), summing to 8.4 min.", "BoltzTraP2, band interpolation and Boltzmann transport (32 atoms, 14 bands, 553 irreducible k-points): 7 s on 4 vCPUs (AMD EPYC).", "Together these used 2.2 vCPU-hours."]}}